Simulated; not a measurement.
{"property": "binding of a point defect to a dislocation", "host": "BAs", "host_structure": "zinc-blende", "dislocation": "90° Shockley partial", "burgers_vector": "1/6⟨112⟩, 1.95 Å long", "line": "⟨110⟩", "glide_plane": "{111}", "core": "B core", "form": "glide set, with the double-period reconstruction", "defect": "interstitial Cu", "series": ["Interstitials at the 90° Shockley partial (B core; double period) in BAs, by defect", "Interstitial Cu at the dislocations of BAs, by dislocation"], "definition": "The defect's energy in the perfect crystal less that at its best place found at the core, each over the same cell without it, so that a positive value means attraction. The defect is defined by the atoms added and removed, and may take any shape. The main value has the Fermi level at the middle of each method's own gap, and on each side the charge that HSE06 makes stable there, among those found. The cores' own bands keep their filling.", "cell": "A periodic cell of 576 atoms, 13.5 Å long along the line, has two straight dislocations of opposite sign, joined by a ribbon of intrinsic stacking fault. Each lies 17 Å from the nearest other, and the cell was strained to cancel its mean stress, except along the line. The two cores are chemically unlike, and can carry opposite charges, which shifts each one's electrostatic potential. One dislocation takes the defect.", "method": "Plane-wave PAW DFT in our DFT code, at 0 K, with no vibrations or spin–orbit coupling. Every run has a cutoff of 330 eV (the middle of its fade, and below the program's default for many elements), with our DFT code's larger frozen core for As, and Gaussian smearing of 0.01 eV. r²SCAN relaxed the structures, at its own lattice. The values in HSE06 and a dielectric-dependent r²SCAN hybrid (10.7% exact exchange, which is 1/ε∞ in r²SCAN) are single points on those. Each supercell's energy follows our DFT code's search for lower electronic states, magnetic ones included. The reference is a perfect supercell of 576 atoms with the same length along the line. Forces are under 0.02 eV/Å, at the k-point (¼, ¼, ¼). Charged cells have Kumagai and Oba's correction, with r²SCAN's static permittivity (a mean of 9.4), and the two cells are aligned by the potential at the atoms farthest from the cores. A charge counts only where our own test finds its carriers bound to the defect, and not spread through the cell or along a core. A carrier that only a hybrid's own relaxation would trap is missed.", "search": "At the core the learned potential PET-MAD made 96 relaxations, from unlike hollows and other places and from random leaps. At each charge of the main search another learned potential relaxed 76 starts. In 64 more in all, the interstitial had changed places with a near atom. DFT relaxed 14 structures: the lowest of those, and at other charges its own lowest and some with a bond opened. The perfect crystal was searched likewise, with 2 in DFT.", "known_errors": "This kind of calculation missed its small check against measurements. In Si, r²SCAN binds neutral O 44% and neutral B 90% more strongly than measured, and neutral Au 53% more weakly, though measurements average over sites. A weaker check of sites, mostly against images of nitride alloys, passed with 9 of 10: in eight cases in GaN, AlN and diamond (four from one experiment) r²SCAN puts the solute on the observed side of the core, as its size alone would, and in GaN it picks the dislocation that gathers more Al, but not the one that gathers more Mg. Binding energies in other hosts, and the charge levels, are unchecked. In 15 repeats, a cell with 1.8 times the atoms changed r²SCAN's binding by 0.025 eV (3%) on average, and by up to 0.08 eV (20%) for a charged dopant in GaAs. In 5, a longer line changed it by 0.016 eV (1%) on average. In 29 random cases, two searches from different seeds, one twice as wide and neither with exchanges of atoms, gave main values within 0.05 eV in 25. For a vacancy and an interstitial in SiC they differed by 0.6 and 0.7 eV (19 and 66%). In 6 cases the energy at some charge differed by over 0.1 eV, so the other charges and the levels are less sure. On 67 bindings in 14 semiconductors, r²SCAN in VASP differed by 0.024 eV (2%) on average, and at most by 0.18 eV (43%), for Cu in InP. That leaves out five in which VASP ended in another spin state, and those in which it gave no value. In 58 tests of r²SCAN, PBEsol and RPBE on small cells, these settings gave forces within 0.5% of those at 600 eV with the default cores.", "doubts": ["A charged defect's binding here includes the electrostatic potential of a charged line, which depends on the distance to the other core, and in a real crystal on its screening.", "Some of these results are doubtful; see the notes after them."], "charge": {"at_the_core": 1, "in_the_perfect_crystal": 1}, "binding_energy_eV": {"r²SCAN": 1.79, "HSE06": 1.75, "dielectric-dependent r²SCAN hybrid": 1.8}, "agreement": "All find attraction. They span 0.05 eV, or 3% of their mean size.", "by_charge": {"+3": {"r²SCAN at the core": "2 B + 4 As at 2.20–2.59 Å, 0.0 μB, but not stable while the clean core is neutral, so the core itself may hold these carriers", "r²SCAN in the perfect crystal": "not calculated"}, "+2": {"r²SCAN at the core": "2 B + 4 As at 2.21–2.59 Å, 1.0 μB, but not stable while the clean core is neutral, so the core itself may hold these carriers", "r²SCAN in the perfect crystal": "not calculated"}, "+1": {"r²SCAN at the core": "3 B + 4 As at 2.10–2.55 Å, 0.0 μB", "r²SCAN in the perfect crystal": "4 B + 6 As at 2.13–2.49 Å, 0.0 μB", "binding_eV": {"r²SCAN": 1.79, "HSE06": 1.75}}, "0": {"r²SCAN at the core": "changes the other dislocation's bonds, probably by passing carriers to it", "r²SCAN in the perfect crystal": "leaves electrons in a band"}, "−1": {"r²SCAN at the core": "changes the other dislocation's bonds, probably by passing carriers to it", "r²SCAN in the perfect crystal": "not calculated"}}, "charge_levels": {"about": "Transitions between the charges that count, in eV above the perfect crystal's valence edge, so with no shallow, hydrogen-like ones. HSE06 has only the charges that r²SCAN makes stable, or nearly so, in or near its gap, at the core or in the crystal. The core's are given only within the window in which the clean core stays neutral, as judged by the clean array's bands and by opening a bond to trap two carriers.", "r²SCAN": {"crystal's_gap": 1.4, "in_the_perfect_crystal": "none found", "window": [0.11, 0.54], "at_the_core": "none found", "binding_eV_with_the_Fermi_level_at_the_window's_ends": [1.79, 1.79]}, "HSE06": {"crystal's_gap": 1.84, "in_the_perfect_crystal": "none found", "window": [0.13, 0.98], "at_the_core": "none found", "binding_eV_with_the_Fermi_level_at_the_window's_ends": [1.75, 1.75]}}, "by_place": {"about": "r²SCAN's binding at each unlike place that it relaxed, with the charge +1 there and in the perfect crystal.", "columns": ["x from the core's middle (Å)", "y", "the clean site's volume (% over the crystal's)", "nearest atoms", "binding (eV)"], "rows": [[-1.1, 0.0, 0.9, "3 B + 4 As at 2.10–2.55 Å", 1.79], [1.1, 0.1, -0.4, "4 B + 4 As at 2.10–2.58 Å", 1.64], [-1.1, -1.6, 2.2, "3 B + 2 As at 1.98–2.34 Å", 1.5], [-0.6, 0.0, 1.6, "2 B + 4 As at 2.21–2.59 Å", 1.5], [1.7, -1.7, 2.2, "5 B + 3 As at 2.08–2.59 Å", 1.43]]}, "structures_in_r²SCAN": {"about": "Of the main states. Atoms are given in Å from the guest, with z along the line, and at the core y normal to {111}. The crystal's nearest neighbours are 2.07 Å apart. An interstitial's clean site is the six nearest atoms of the clean cell. A Löwdin charge depends on its basis, and suits only a comparison of the two places.", "clean_core": {"period_ang": 6.77, "in_6.77_ang_of_line": {"rings_of_3_4_5_or_7_atoms": {"5": 4, "7": 8}, "atoms_without_their_four_usual_neighbours": {"B bonded to 3 As and 1 B": 4}}, "shortest_and_longest_bonds_ang": {"B–As": [2.0, 2.22], "B–B": [1.79, 1.79]}, "least_and_greatest_bond_angle_deg": [91, 134]}, "at_the_core": {"ang_from_the_core's_middle": 1.1, "side": "level with its middle", "clean_site's_Voronoi_volume_percent_over_the_crystal's": 0.9, "electron's_potential_energy_at_the_clean_site_over_the_far_atoms'_eV": 0.76, "nearest_atoms": "3 B + 4 As at 2.10–2.55 Å", "host_atoms_that_moved_over_0.3_bonds": 0, "Lowdin_charge_e": 0.93, "moment_added_to_the_cell_muB": 0.0, "charge_correction_eV": 0.09, "atoms": ["Cu 0.00 0.00 0.00", "B 1.81 0.13 -1.04", "B -1.20 0.18 1.85", "As 1.75 -0.76 1.32", "B -1.44 -0.04 -1.86", "As -2.23 -0.76 -0.09", "As 1.14 2.18 -0.38", "As 0.53 -0.75 -2.38", "B 0.45 0.14 2.61", "As -1.71 2.15 1.51", "B 0.17 2.89 1.38", "As -1.69 2.07 -1.90", "B 1.25 -2.79 1.44", "B -1.98 -2.84 -0.18", "B 0.16 2.85 -2.02", "B 0.98 -2.79 -2.01"]}, "in_the_perfect_crystal": {"nearest_atoms": "4 B + 6 As at 2.13–2.49 Å", "host_atoms_that_moved_over_0.3_bonds": 0, "Lowdin_charge_e": 0.99, "moment_added_to_the_cell_muB": 0.0, "charge_correction_eV": 0.09, "atoms": ["Cu 0.00 0.00 0.00", "B 1.01 -0.71 -1.74", "B 1.01 -0.71 1.75", "B -2.01 -0.71 0.00", "B 0.00 2.14 0.00", "As -1.02 -1.43 -1.75", "As 1.01 1.44 -1.75", "As 2.03 -1.43 0.00", "As -1.02 -1.43 1.76", "As 1.01 1.44 1.76", "As -2.03 1.44 0.00"]}}, "notes_on_the_results": {"doubts": ["In r²SCAN the clean cell would itself take up charge at that Fermi level, so the neutral line isn't the true reference there."]}, "run_times": ["r²SCAN relaxation of the host alone in the dipole's cell, with a search for lower electronic states, in our DFT code (576 atoms): 20 s on one H100.", "a search of a defect's sites and shapes, with the learned potential PET-MAD, 2 runs (576 atoms): 327 to 671 s each on 16 vCPUs (AMD EPYC 9755, Intel Xeon).", "r²SCAN relaxation of the defect in the dipole's cell, with a search for lower electronic states, in our DFT code, 14 runs (577 atoms): 27 to 50 s each on one H100.", "relaxations with a learned potential, and not DFT, 11 runs (577 atoms): 6 to 20 s each on one shared H100.", "r²SCAN relaxation of the host after the guest has left, in the dipole's cell, with a search for lower electronic states, in our DFT code, 4 runs (576 atoms): 25 to 31 s each on one H100.", "HSE06 single point of the defect in the dipole's cell, with a search for lower electronic states, in our DFT code, 3 runs (577 atoms): 48 to 56 s each on one H100.", "HSE06 single point of the host alone in the dipole's cell, with a search for lower electronic states, in our DFT code (576 atoms): 34 s on one H100.", "r²SCAN relaxation of carriers that the clean core traps, in the dipole's cell, with a search for lower electronic states, in our DFT code, 2 runs (576 atoms): 23 to 40 s each on one H100.", "dielectric-dependent r²SCAN hybrid single point of the defect in the dipole's cell, with a search for lower electronic states, in our DFT code (577 atoms): 52 s on one H100.", "dielectric-dependent r²SCAN hybrid single point of the host alone in the dipole's cell, with a search for lower electronic states, in our DFT code (576 atoms): 42 s on one H100.", "r²SCAN relaxation of the host alone in the perfect supercell, with a search for lower electronic states, in our DFT code (576 atoms): 20 s on one H100.", "r²SCAN relaxation of the defect in the perfect supercell, with a search for lower electronic states, in our DFT code, 2 runs (577 atoms): 27 to 33 s each on one H100.", "HSE06 single point of the defect in the perfect supercell, with a search for lower electronic states, in our DFT code (577 atoms): 43 s on one H100.", "HSE06 single point of the host alone in the perfect supercell, with a search for lower electronic states, in our DFT code (576 atoms): 38 s on one H100.", "dielectric-dependent r²SCAN hybrid single point of the defect in the perfect supercell, with a search for lower electronic states, in our DFT code (577 atoms): 51 s on one H100.", "dielectric-dependent r²SCAN hybrid single point of the host alone in the perfect supercell, with a search for lower electronic states, in our DFT code (576 atoms): 47 s on one H100."]}